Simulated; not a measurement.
{"formula": "Cr2TiO8", "space_group": "C2/c", "property": "Bader charges", "method": {"name": "r²SCAN+rVV10, with Bader's analysis of the density", "program": "our DFT code", "known_error": "In our tests on over 100 crystals, our DFT code's and VASP's mean charges of an element differed by 0.01 e in the median, and by about 0.3 e at most, in perchlorates, where our DFT code's match a calculation with all the electrons."}, "notes": ["Sites are numbered by element in the order of the structure's list, and are given only where an element's atoms differ by 0.05 e or more.", "A Bader charge is not an oxidation state: in a salt it's usually smaller, and in an alloy it also counts how the atoms share the space.", "Our own script averages the atoms' charges, and gives any maximum of the density on a bond between two like atoms of a non-metal or metalloid to those atoms.", "The remaining notes are on the crystal's structure and ground state.", "In a chromate or an alkali metal's vanadate, the gap in r²SCAN+rVV10 can be too wide, as four were by 15 to 23% in our tests."], "values": {"mean_charges_e": {"Cr": 2.19, "Ti": 2.31, "O": -0.84}, "charges_of_unlike_sites_e": {"O1": -0.83, "O2": -0.97, "O3": -0.89, "O4": -0.65}, "mean_basin_volumes_Å3": {"Cr": 7.1, "Ti": 7.2, "O": 16.1}}, "structure": {"cell": {"a": 13.243, "b": 6.523, "c": 9.57, "beta": 133.04}, "sites": [["Cr", "8f", 0.0881, 0.2486, 0.0346], ["Ti", "4e", 0, 1.02, 0.25], ["O", "8f", 0.0647, 0.2306, 0.6801], ["O", "8f", 0.0809, 0.2025, 0.2037], ["O", "8f", 0.1614, 0.056, 1.0136], ["O", "8f", 0.1547, 0.4627, 0.067]], "relaxed_in": "r²SCAN+rVV10", "starting_structure": "a calculated one from the Alexandria database"}, "ground_state": {"method": "r²SCAN+rVV10", "program": "our DFT code", "energy_above_hull_meV_per_atom": 92, "magnetic_order": "none"}, "run_times": {"this_property": ["Our DFT code, r²SCAN+rVV10 single point with Bader charges (22 atoms, 144 k-points): 19 s on 16 vCPUs (AMD EPYC)."]}}